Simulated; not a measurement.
{"formula": "MnNiRh14", "space_group": "P4/mmm", "property": "electric field gradients and quadrupole couplings", "method": {"name": "r²SCAN", "program": "our DFT code", "known_error": "In our tests on 74 crystals, none a known magnet or with a U, 83 quadrupole couplings lay typically 10% from the measured ones, but small ones can be far off, and in four salts with nearly degenerate d orbitals Fe's Mössbauer splittings were mostly 1.6 to 3 times too large."}, "notes": ["The gradients are for atoms at rest. Vzz is the tensor's principal value of largest size. A coupling is the size of eQVzz/h, for the isotope's tabulated quadrupole moment Q (Stone, IAEA, INDC(NDS)-0833, 2021). A site's number counts its element's sites in the structure's order.", "The gradient at Ni is less sure than the known error says. In our repeats of gradients over 0.3 × 10²¹ V/m² that passed our other checks, our DFT code's and VASP's sizes differed by over a quarter at 17 of 48 sites of Ni and 12 of 44 of Ir, against 4% of all others.", "The gradients are those of the magnetic state, whose order, uneven filling of the orbitals or slight distortion can give a site a gradient or an asymmetry that the structure's symmetry forbids. Where it makes a site's atoms differ, the largest is given. An NQR line leaves out the hyperfine field of that order, which would split it.", "The remaining notes are on the crystal's structure and ground state.", "r²SCAN can give a metal moments that are too large, or that the real one lacks, and can choose the wrong order."], "caution": "Some of these results are doubtful; see the notes after them.", "structure": {"cell": {"a": 5.354, "c": 7.579}, "sites": [["Mn", "1a", 0, 0, 0], ["Ni", "1c", 0.5, 0.5, 0], ["Rh", "1b", 0, 0, 0.5], ["Rh", "1d", 0.5, 0.5, 0.5], ["Rh", "2e", 0, 0.5, 0.5], ["Rh", "2f", 0, 0.5, 0], ["Rh", "8r", 0.2511, 0.2511, 0.2483]], "relaxed_in": "r²SCAN", "starting_structure": "a calculated one from the Alexandria database"}, "values": {"sites": {"Mn": {"Vzz_1e21_V_per_m2": -0.75, "asymmetry": 0.0, "Vzz_axis": "along c", "isotope": "55Mn", "quadrupole_coupling_size_MHz": 5.95, "highest_NQR_line_MHz": 1.79}, "Ni": {"Vzz_1e21_V_per_m2": -0.67, "asymmetry": 0.0, "isotope": "61Ni", "quadrupole_coupling_size_MHz": 2.64, "highest_NQR_line_MHz": 1.32}, "Rh1": {"Vzz_1e21_V_per_m2": -1.46, "asymmetry": 0.0}, "Rh2": {"Vzz_1e21_V_per_m2": null}, "Rh3": {"Vzz_1e21_V_per_m2": 0.62, "asymmetry": 0.39}, "Rh4": {"Vzz_1e21_V_per_m2": 1.59, "asymmetry": 0.05}, "Rh5": {"Vzz_1e21_V_per_m2": 0.76, "asymmetry": 0.71}}}, "ground_state": {"method": "r²SCAN", "program": "our DFT code", "energy_above_hull_meV_per_atom": 27, "magnetic_order": "ferrimagnetic"}, "notes_on_the_results": {"notes": ["In 10²¹ V/m², Vzz comes out as −0.43 (asymmetry 0.00) at Rh2. That isn't given as a value, since it changes much with the k-points.", "By Löwdin's projections, Mn's d orbitals hold 5.50 electrons, and dxy + dx²−y² − (dxz + dyz)/2 − dz² is −0.04, with z along the axis of Vzz. These counts move charge from anions to cations, so they compare only between sites with like neighbours, and to about 0.03 electron. A positive imbalance makes Vzz more positive, but uneven p orbitals, which aren't counted, often outweigh it.", "At Ni, Rh1, Rh3, Rh4 and Rh5, a coarser mesh of k-points may change the gradient by up to a quarter, or by 0.04 × 10²¹ V/m² where it is small."]}, "run_times": {"this_property": ["Our DFT code, r²SCAN single point with electric field gradients, 2 runs (16 atoms, spin-polarised): 46 s (392 k-points) and 65 s (864 k-points) on 16 vCPUs (Intel Xeon).", "Our DFT code, r²SCAN single point (16 atoms, 972 k-points, spin-polarised): 2.6 min on 16 vCPUs (Intel Xeon).", "Together these used 71 vCPU-minutes."]}}